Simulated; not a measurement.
{"formula": "TaAgAu", "space_group": "P4/nmm", "property": "surface energy and work function", "of": {"face": "(0 0 1)", "termination": "Ag, with Au at 2.15 Å beneath it as cut"}, "method": {"name": "r²SCAN on a slab", "program": "dft", "known_error": "In our r²SCAN tests, work functions were 0.2 eV too low on average and up to 0.7 (37 faces of 16 crystals), and five elements' mean surface energies within 21% of measurement; compounds' are untested."}, "notes": ["The surface stress is rough: in our test on one face of a metal, it went from 0.8 to 1.9 N/m with the mesh and the thickness.", "The cut breaks 48.8 Ag–Ag (2.91 Å) bonds per nm², for the two new faces together.", "The slab is bare and stoichiometric. A learned potential (PET-OMat) chose its cut and starting positions, from which r²SCAN relaxed it. A reconstruction may have been missed, and no other thickness was tried.", "The values leave out spin–orbit coupling."], "structure": {"origin_choice": 2, "cell": {"a": 2.862, "c": 12.776}, "sites": [["Ta", "2c", 0.25, 0.25, 0.0869], ["Ag", "2c", 0.25, 0.25, 0.4179], ["Au", "2c", 0.25, 0.25, 0.7503]], "relaxed_in": "r²SCAN", "starting_structure": "a calculated one from the Alexandria database", "slab": {"atoms": 6, "thickness_A": 12.8, "surface_cell": {"a": 2.86, "b": 2.86, "gamma": 90.0}}}, "values": {"surface_energy_J_per_m2": 0.86, "work_function_eV": 4.1, "tensile_surface_stress_averaged_over_directions_N_per_m": 0.9, "outer_atoms_move_out_from_slab_middle_A": {"Ag": -0.04}}, "ground_state": {"method": "r²SCAN", "program": "dft", "energy_above_hull_meV_per_atom": 26, "magnetic_order": "none"}, "run_times": {"this_property": ["The learned potential PET-OMat, first guess at the structure, which DFT may not use (6 atoms): 6 s on 4 vCPUs (AMD EPYC).", "The learned potential PET-OMat, screening and relaxations of candidate slabs, 3 runs (at most 112 atoms): from 45 s (1 face) to 3.1 min (14 faces) on 16 vCPUs (AMD EPYC), summing to 4.7 min.", "r²SCAN relaxation in a fixed cell (6 atoms, 169 k-points, cell with vacuum, 4 steps): 6 s on 4 vCPUs (AMD EPYC).", "r²SCAN relaxation in a fixed cell, 4 runs (cell with vacuum): from 33 s (30 atoms, 39 k-points, 4 steps) to 2.5 min (60 atoms, 26 k-points, 6 steps) on 16 vCPUs, summing to 4.8 min.", "r²SCAN single point, 4 runs (6 atoms): from 13 s (361 k-points, cell with vacuum) to 52 s (2,280 k-points) on 4 vCPUs (AMD EPYC), summing to 1.9 min.", "r²SCAN single point, 5 runs: from 34 s (12 atoms, 1,311 k-points) to 2.9 min (60 atoms, 57 k-points, cell with vacuum) on 16 vCPUs (AMD EPYC), summing to 5.9 min.", "Together these used 4.3 vCPU-hours.", "These runs were for 5 cuts of its faces together."]}}